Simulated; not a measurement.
{"series": "Ions by the loss of CO from FeBr2(CO)ₙ, in the gas", "what_changes": "the number of CO ligands, n", "about": "These values are gathered from the members' own records, and the series may have further members that aren't given here. A pair of members is compared in the methods that have both. The methods disagree on it if two put it in opposite orders, each by more than any stated margin, and it's otherwise too close to tell if one is within that margin. Signs are counted likewise. A percentage is null where the mean size is within the margin. Agreement between methods doesn't show that they're right.", "quantities": [{"quantity": "the threshold at 0 K of dissociative ionisation, in eV", "methods_and_checks": ["A threshold is the least energy that an electron has to bring for the parts at rest, with no barrier or resonance calculated, and a negative one means that the step gives out energy. Single points in PySCF, in a triple-zeta basis with diffuse functions (quadruple zeta for CCSD(T)), on ωB97X-D3(BJ) structures, with a shared spin–orbit shift and, unless the value is vertical, zero-point energy. A member may never have been made. Each ion has the lowest form that any start reached. Other isomers weren't searched for, and may lie lower. The check that follows covers only the members that are marked as within it. On 16 measured thresholds of dissociative ionisation (of halomethanes, three hydrides and three carbonyls), ωB97M-V is off by a mean of 0.25 eV (2.1%), which passes the limit of 3% that was set beforehand, as do its trends."], "members": [{"member": "e⁻ + FeBr2(CO) → FeBr2⁺ + CO + 2 e⁻", "ωB97M-V": 10.52, "PBE0-D3(BJ)": 10.27, "r²SCAN-D4": 10.0, "B2GP-PLYP-D3(BJ)": 10.37, "CCSD(T)": 10.28}, {"member": "e⁻ + FeBr2(CO)2 → FeBr2(CO)⁺ + CO + 2 e⁻", "ωB97M-V": 9.94, "PBE0-D3(BJ)": 9.78, "r²SCAN-D4": 9.67, "B2GP-PLYP-D3(BJ)": 9.78, "CCSD(T)": 9.72}], "agreement": {"margin": 0.05, "all methods": {"on_each_member's_sign": {"agree": 2, "disagree": 0}, "on_each_pair's_order": {"agree": 1, "disagree": 0}}, "PBE0-D3(BJ) against ωB97M-V": {"on_each_member's_sign": {"agree": 2, "disagree": 0}, "on_each_pair's_order": {"agree": 1, "disagree": 0}, "mean_difference": -0.205, "mean_absolute_difference_as_percent_of_the_mean_size": 2.0, "mean_absolute_difference_in_changes_between_members_as_percent_of_their_mean_size": 15.5}, "r²SCAN-D4 against ωB97M-V": {"on_each_member's_sign": {"agree": 2, "disagree": 0}, "on_each_pair's_order": {"agree": 1, "disagree": 0}, "mean_difference": -0.395, "mean_absolute_difference_as_percent_of_the_mean_size": 3.9, "mean_absolute_difference_in_changes_between_members_as_percent_of_their_mean_size": 43.1}, "B2GP-PLYP-D3(BJ) against ωB97M-V": {"on_each_member's_sign": {"agree": 2, "disagree": 0}, "on_each_pair's_order": {"agree": 1, "disagree": 0}, "mean_difference": -0.155, "mean_absolute_difference_as_percent_of_the_mean_size": 1.5, "mean_absolute_difference_in_changes_between_members_as_percent_of_their_mean_size": 1.7}, "CCSD(T) against ωB97M-V": {"on_each_member's_sign": {"agree": 2, "disagree": 0}, "on_each_pair's_order": {"agree": 1, "disagree": 0}, "mean_difference": -0.23, "mean_absolute_difference_as_percent_of_the_mean_size": 2.2, "mean_absolute_difference_in_changes_between_members_as_percent_of_their_mean_size": 3.4}}}, {"quantity": "the threshold at 0 K of dissociative attachment, with the electron on what remains, in eV", "methods_and_checks": ["A threshold is the least energy that an electron has to bring for the parts at rest, with no barrier or resonance calculated, and a negative one means that the step gives out energy. Single points in PySCF, in a triple-zeta basis with diffuse functions (quadruple zeta for CCSD(T)), on ωB97X-D3(BJ) structures, with a shared spin–orbit shift and, unless the value is vertical, zero-point energy. A member may never have been made. Each ion has the lowest form that any start reached. Other isomers weren't searched for, and may lie lower. Thresholds of attachment aren't checked against measurements."], "members": [{"member": "e⁻ + FeBr2(CO) → FeBr2⁻ + CO", "note": "In the reference determinant of B2GP-PLYP-D3(BJ), FeBr2⁻ is a mixture of spins (⟨S²⟩ is 4.11, against 3.75 for a pure quartet), which makes B2GP-PLYP-D3(BJ) less sure.", "ωB97M-V": -1.78, "PBE0-D3(BJ)": -1.43, "r²SCAN-D4": -1.38, "B2GP-PLYP-D3(BJ)": -1.59, "CCSD(T)": -1.55}, {"member": "e⁻ + FeBr2(CO)2 → FeBr2(CO)⁻ + CO", "note": "In the reference determinant of CCSD(T), FeBr2(CO)⁻ is a mixture of spins (⟨S²⟩ is 4.11, against 3.75 for a pure quartet), which makes CCSD(T) and B2GP-PLYP-D3(BJ) less sure.", "ωB97M-V": -1.94, "PBE0-D3(BJ)": -1.97, "r²SCAN-D4": -2.09, "B2GP-PLYP-D3(BJ)": -2.17, "CCSD(T)": -1.99}], "agreement": {"margin": 0.05, "all methods": {"on_each_member's_sign": {"agree": 2, "disagree": 0}, "on_each_pair's_order": {"agree": 1, "disagree": 0}}, "PBE0-D3(BJ) against ωB97M-V": {"on_each_member's_sign": {"agree": 2, "disagree": 0}, "on_each_pair's_order": {"agree": 1, "disagree": 0}, "mean_difference": 0.16, "mean_absolute_difference_as_percent_of_the_mean_size": 10.2, "mean_absolute_difference_in_changes_between_members_as_percent_of_their_mean_size": 237.5}, "r²SCAN-D4 against ωB97M-V": {"on_each_member's_sign": {"agree": 2, "disagree": 0}, "on_each_pair's_order": {"agree": 1, "disagree": 0}, "mean_difference": 0.125, "mean_absolute_difference_as_percent_of_the_mean_size": 14.8, "mean_absolute_difference_in_changes_between_members_as_percent_of_their_mean_size": 343.8}, "B2GP-PLYP-D3(BJ) against ωB97M-V": {"on_each_member's_sign": {"agree": 2, "disagree": 0}, "on_each_pair's_order": {"agree": 1, "disagree": 0}, "mean_difference": -0.02, "mean_absolute_difference_as_percent_of_the_mean_size": 11.3, "mean_absolute_difference_in_changes_between_members_as_percent_of_their_mean_size": 262.5}, "CCSD(T) against ωB97M-V": {"on_each_member's_sign": {"agree": 2, "disagree": 0}, "on_each_pair's_order": {"agree": 1, "disagree": 0}, "mean_difference": 0.09, "mean_absolute_difference_as_percent_of_the_mean_size": 7.5, "mean_absolute_difference_in_changes_between_members_as_percent_of_their_mean_size": 175.0}}}]}